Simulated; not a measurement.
{"series": "Films of Au2ScAl (Heusler) with diffuse faces", "what_changes": "the face and the current's direction", "about": "These values are gathered from the members' own records, and the series may have further members that aren't given here. A pair of members is compared in the methods that have both. The methods disagree on it if two put it in opposite orders, each by more than any stated margin, and it's otherwise too close to tell if one is within that margin. Signs are counted likewise. A percentage is null where the mean size is within the margin. Agreement between methods doesn't show that they're right.", "quantities": [{"quantity": "the resistivity at 10 nm and 295 K, in µΩ cm", "methods_and_checks": ["Plane-wave PAW DFT, on perfect crystals, each at its functional's own 0 K lattice. Each film or square line is a flawless single crystal at 295 K, with the bulk's bands, and with walls that are assumed to scatter every electron diffusely. Grain boundaries, liners, surface states and confinement are left out, so the narrowest widths only show that model's limit. It's solved in the relaxation-time approximation, in which each state takes the transport time of the nearest patch of the Fermi surface in the bulk's full Boltzmann solution for scattering by phonons. A mean is over 192 evenly spread orientations, as for long grains in series. This model passed its lab check on elemental metals' films. With diffuse faces the main method differed from 16 measured rises in resistivity of thin single-crystal films, of 6 elemental metals and nearly all from one laboratory, by 39% on average (12 too low), where our limit for passing is 50%, and gave about half of the one magnet's. It differed from 12 less certain values by a factor of 1.5 on average. An earlier study of this model missed a stricter limit on more films. Lines are unchecked. No compound has a firm check. The indices count a conventional cell whose a, b and c are 6.55, 6.55 and 6.55 Å. In r²SCAN, PBEsol, RPBE and r²SCAN with spin–orbit coupling the program warned that its phonons hadn't converged with their meshes. Its lattice has imaginary harmonic phonons at 295 K in r²SCAN with spin–orbit coupling, of up to 1.2i meV. Whether the real crystal keeps this structure wasn't calculated."], "members": [{"member": "(001), with the current along [110]", "r²SCAN": 46.0, "PBEsol": 42.7, "RPBE": 37.2}, {"member": "(001), with the current at right angles to [110]", "r²SCAN": 46.0, "PBEsol": 42.7, "RPBE": 37.2}, {"member": "(110), with the current along [1-10]", "r²SCAN": 49.0, "PBEsol": 45.7, "RPBE": 39.9}, {"member": "(110), with the current at right angles to [1-10]", "r²SCAN": 45.7, "PBEsol": 42.4, "RPBE": 36.9}, {"member": "(111), with the current along [10-1]", "r²SCAN": 48.6, "PBEsol": 45.2, "RPBE": 39.6}, {"member": "(111), with the current at right angles to [10-1]", "r²SCAN": 48.6, "PBEsol": 45.2, "RPBE": 39.6}], "agreement": {"margin": 0.5, "all methods": {"on_each_member's_sign": {"agree": 6, "disagree": 0}, "on_each_pair's_order": {"agree": 9, "disagree": 0, "too_close_to_tell": 6}}, "PBEsol against r²SCAN": {"on_each_member's_sign": {"agree": 6, "disagree": 0}, "on_each_pair's_order": {"agree": 9, "disagree": 0, "too_close_to_tell": 6}, "mean_difference": -3.33, "mean_absolute_difference_as_percent_of_the_mean_size": 7.0, "mean_absolute_difference_in_changes_between_members_as_percent_of_their_mean_size": 3.0}, "RPBE against r²SCAN": {"on_each_member's_sign": {"agree": 6, "disagree": 0}, "on_each_pair's_order": {"agree": 9, "disagree": 0, "too_close_to_tell": 6}, "mean_difference": -8.92, "mean_absolute_difference_as_percent_of_the_mean_size": 18.8, "mean_absolute_difference_in_changes_between_members_as_percent_of_their_mean_size": 8.6}}}]}